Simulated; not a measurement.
{"formula": "Ba2NiTeO6", "space_group": "R-3m", "property": "electronic permittivity and Born charges", "method": {"name": "HSE06 perturbation theory, with the ions held, on the structure from r²SCAN+U (U = 2.4 eV on Ni), in its magnetic order and averaged over that order's domains", "program": "dft", "known_error": "In our tests of HSE06 on 15 magnetic insulators, beside four in which it gave no value or didn't finish, the electronic permittivity was typically 6% from the measured one, and no crystal's mean error was much over 10%, except in two compounds of Eu, whose values were 20 and 51% too high."}, "notes": ["The indices and the reflectance, at normal incidence, hold well below the gap and above the vibrations, and the polarisability is by Clausius and Mossotti's relation. A single permittivity is a mean over directions, and the single index and the reflectance follow from the mean electronic permittivity. The principal indices are listed lowest first, and the birefringence is their spread.", "Tensors have x along a and y in the plane of a and b, and a Born tensor is that of the atom at its site's listed position, with a row for each direction of the field. An element's sites are numbered in the structure's order.", "The structure's stability wasn't tested in HSE06.", "The values leave out spin–orbit coupling.", "The remaining notes are on the crystal's structure and ground state.", "In our tests on oxides of divalent Mn or Ni, the gap in r²SCAN with a U was mostly too narrow, by up to 1.8 eV.", "r²SCAN+U can choose the wrong magnetic order, or give one to a crystal that really has none."], "caution": "Some of these results are doubtful; see the notes after them.", "values": {"electronic_permittivity": 3.84, "refractive_index": 1.96, "principal_refractive_indices": [1.943, 1.943, 1.99], "birefringence": 0.047, "reflectance_below_the_gap": 0.105, "electronic_polarisability_Å3_per_formula_unit": 16.2, "electronic_permittivity_tensor": [[3.78, 0, 0], [0, 3.78, 0], [0, 0, 3.96]], "born_charges_e": [{"site": "Ba1", "mean": 2.78, "tensor": [[2.81, 0, 0], [0, 2.81, 0], [0, 0, 2.71]]}, {"site": "Ba2", "mean": 2.91, "tensor": [[3.0, 0, 0], [0, 3.0, 0], [0, 0, 2.73]]}, {"site": "Ni", "mean": 2.17, "tensor": [[2.02, 0, 0], [0, 2.02, 0], [0, 0, 2.49]]}, {"site": "Te1", "mean": 5.29, "tensor": [[5.23, 0, 0], [0, 5.23, 0], [0, 0, 5.42]]}, {"site": "Te2", "mean": 4.61, "tensor": [[4.14, 0, 0], [0, 4.14, 0], [0, 0, 5.57]]}, {"site": "O1", "mean": -2.08, "tensor": [[-2.07, 0.19, 0.24], [0.19, -1.85, -0.14], [0.14, -0.08, -2.32]]}, {"site": "O2", "mean": -2.19, "tensor": [[-2.44, 0.39, -0.54], [0.39, -1.99, 0.31], [-0.56, 0.32, -2.15]]}]}, "structure": {"cell": {"a": 5.815, "c": 28.67}, "sites": [["Ba", "6c", 0, 0, 0.126], ["Ba", "6c", 0, 0, 0.2841], ["Ni", "6c", 0, 0, 0.4062], ["Te", "3a", 0, 0, 0], ["Te", "3b", 0, 0, 0.5], ["O", "18h", 0.1524, 0.8476, 0.4591], ["O", "18h", 0.1557, 0.8443, 0.0391]], "relaxed_in": "r²SCAN+U (U = 2.4 eV on Ni)", "starting_structure": "a measured one from the Crystallography Open Database"}, "ground_state": {"method": "r²SCAN+U", "program": "dft", "energy_above_hull_meV_per_atom": 0, "magnetic_order": "antiferromagnetic"}, "notes_on_the_results": {"notes": ["The field's k-mesh was a little too coarse. So HSE06's response is corrected by half of the change that PBEsol+U shows from that mesh to a converged one, since HSE06's electronic permittivity changed by about that share in our tests. Uncorrected, the mean electronic permittivity is 3.80."]}, "run_times": {"this_property": ["HSE06 single point (40 atoms, 6 k-points, spin-polarised): 37 s on 16 vCPUs (AMD EPYC).", "HSE06 DFPT permittivity and Born charges with their ground state (40 atoms, 6 k-points, spin-polarised): 37 min on 32 vCPUs (AMD EPYC).", "PBEsol+U single point (40 atoms, 16 k-points, spin-polarised): 28 s on 4 vCPUs (AMD EPYC).", "PBEsol+U single point (40 atoms, 80 k-points, spin-polarised): 29 s on 16 vCPUs (AMD EPYC).", "PBEsol+U single point with band energies, 2 runs (40 atoms, 80 k-points, spin-polarised): 33 s (bands at 16 k-points) and 70 s (bands at 53 k-points) on 16 vCPUs (AMD EPYC).", "PBEsol+U DFPT permittivity and Born charges with their ground state (40 atoms, 6 k-points, spin-polarised): 4.1 min on 16 vCPUs (AMD EPYC).", "PBEsol+U DFPT permittivity and Born charges with their ground state (40 atoms, 36 k-points, 128-point k-mesh for the field's response in a reduced basis, spin-polarised): 19 min on 32 vCPUs (AMD EPYC).", "Together these used 31 vCPU-hours."]}}